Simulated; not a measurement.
{"formula": "Li2CuO2", "space_group": "Immm", "property": "magnetic ground state among collinear orders", "method": {"name": "r²SCAN+U (U = 3 eV on Cu)", "program": "dft", "known_error": "It can choose the wrong order, or give one to a crystal that really has none, and on three antiferromagnets of divalent Cu in our tests, r²SCAN with a U made the strongest coupling 1.3 to 1.9 times the measured one. Its competing phases and elements may have used one too. Put on one zero, their energies agreed within 0.13 meV per atom in nine of ten, but about one magnetic run in fifty ended in another state."}, "notes": ["The moments are spins alone, and a site's is that within a sphere whose radius is about 0.4 of its atom's shortest bond.", "In our tests on ten oxides and oxychlorides of divalent Cu, the gap in r²SCAN with a U missed measured ones by 0.4 eV on average, and was from 1.0 too narrow to 0.4 too wide."], "caution": "Some of these results are doubtful; see the notes after them.", "values": {"magnetic_order": "antiferromagnetic", "kind_of_order_is_decided_in_this_method": true, "net_moment_μB_per_formula_unit": 0.0, "site_moments_μB": {"Cu": [0.66, -0.66], "O": [0.16, -0.16]}, "list_of_orders": [{"order": "the ground state's order (spins opposed in none of the Cu–Cu pairs at 2.86 Å, none at 3.65 Å and all at 5.19 Å)", "energy_meV_per_magnetic_atom": -3.0}, {"order": "spins opposed in none of the Cu–Cu pairs at 2.86 Å, half at 3.65 Å and 3/4 at 5.19 Å", "energy_meV_per_magnetic_atom": -2.8}, {"order": "spins opposed in none of the Cu–Cu pairs at 2.86 Å, all at 3.65 Å and half at 5.19 Å", "energy_meV_per_magnetic_atom": -2.5}, {"order": "parallel spins", "energy_meV_per_magnetic_atom": 0}, {"order": "spins opposed in all of the Cu–Cu pairs at 2.86 Å, all at 3.65 Å and half at 5.19 Å", "energy_meV_per_magnetic_atom": 12.4}]}, "measured": ["The measured magnetic order is antiferromagnetic, in ferromagnetic layers that alternate along the 9.4 Å axis, by neutron diffraction, on a powder, at low temperature (quoted by Zoghlin et al., arXiv:2303.15639, 2023).", "The measured ordered moment of its Cu atoms is 0.96 μB, with the whole moment ascribed to copper, at 1.5 K, by neutron diffraction, on a powder (quoted by Chung et al., arXiv:cond-mat/0308209, 2003).", "The measured ordered moment of its O atoms is 0.11 μB, at 2 K, by neutron diffraction, on a single crystal (Chung et al., arXiv:cond-mat/0308209, 2003).", "A real order can be non-collinear, or repeat over a longer distance than any of the few arrangements that are calculated.", "An ordered moment that is measured by neutrons includes the orbital part, and in an antiferromagnet is lowered by zero-point fluctuations of the spins, while a calculated one is the spin within a sphere.", "Measured: saturation moment per atom 0.198 μB (single crystal, in a saturating field, 1.45 K, pulsed-field magnetization to 60 T)."], "structure": {"cell": {"a": 2.861, "b": 3.649, "c": 9.295}, "sites": [["Li", "4i", 0, 0, 0.2878], ["Cu", "2a", 0, 0, 0], ["O", "4j", 0.5, 0, 0.1436]], "relaxed_in": "r²SCAN+U (U = 3 eV on Cu)", "starting_structure": "a measured one from the Crystallography Open Database"}, "ground_state": {"method": "r²SCAN+U", "program": "dft", "energy_above_hull_meV_per_atom": 0}, "notes_on_the_results": {"notes": ["By their coarse meshes of k-points, the list's energies can be several meV off.", "Spins are parallel out to 4.64 Å, and opposed in all of the Cu–Cu pairs at 5.19 Å and in none at 5.72 Å. The spins form alternating (001) layers, 4.6 Å apart.", "This is the lowest state found from nine collinear starts. The list's distances and energies, per Cu, are from rougher runs with fewer k-points, on the structure relaxed from parallel spins. With the full k-points, and relaxed only where that promised a gain, this state lies 3.0 meV per Cu below parallel spins. Relaxing this order promised next to no gain, so its structure is the one to which the parallel start relaxed. The list leaves out further states, from +0.2 up.", "The electrons with a U may settle in several states, and this is the lowest that a search found in this cell."]}}